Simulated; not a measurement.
{"formula": "K3SnF7", "space_group": "Cm", "property": "Bader charges", "method": {"name": "r²SCAN, with Bader's analysis of the density", "program": "our DFT code", "known_error": "In our tests on over 100 crystals, our DFT code's and VASP's mean charges of an element differed by 0.01 e in the median, and by about 0.3 e at most, in perchlorates, where our DFT code's match a calculation with all the electrons."}, "notes": ["A Bader charge is not an oxidation state: in a salt it's usually smaller, and in an alloy it also counts how the atoms share the space.", "Our own script averages the atoms' charges, and gives any maximum of the density on a bond between two like atoms of a non-metal or metalloid to those atoms.", "The values leave out spin–orbit coupling.", "The remaining notes are on the crystal's structure and ground state.", "The gap of a halide in r²SCAN is typically 25 to 35% too narrow, by our tests."], "structure": {"cell": {"a": 8.613, "b": 8.335, "c": 6.543, "beta": 127.16}, "sites": [["K", "2a", 0, 0, 0], ["K", "4b", -0.0008, 0.2644, 0.4373], ["Sn", "2a", 0.4576, 0, 0.8881], ["F", "2a", 0.1892, 0, 0.5147], ["F", "2a", 0.3042, 0, 0.0237], ["F", "2a", 0.623, 0, 0.7691], ["F", "4b", 0.147, 0.3503, 0.1877], ["F", "4b", 0.3884, 0.2312, 0.7496]], "relaxed_in": "r²SCAN", "starting_structure": "a calculated one from the Alexandria database"}, "values": {"mean_charges_e": {"K": 0.9, "Sn": 2.83, "F": -0.79}, "mean_basin_volumes_Å3": {"K": 19.9, "Sn": 9.1, "F": 16.2}}, "ground_state": {"method": "r²SCAN", "program": "our DFT code", "energy_above_hull_meV_per_atom": 33, "magnetic_order": "none"}, "notes_on_the_results": {"notes": ["The basins leave out 3% of the cell, where the density is under 0.001 electrons per bohr³."]}, "run_times": {"this_property": ["Our DFT code, r²SCAN single point with Bader charges (11 atoms, 245 k-points): 17 s on 4 vCPUs (AMD EPYC)."]}}